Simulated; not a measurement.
{"formula": "C24H32N10O10Zn", "space_group": "P-1", "property": "band gap", "method": {"name": "HSE06, without phonons or spin–orbit coupling, but for the values that name the coupling", "program": "dft", "known_error": ""}, "notes": ["HSE06's band edges were sought on its k-mesh, at points where the ground state's bands lie at or near their edges, and where its own levels pointed to a narrower gap. So a place that symmetry doesn't fix is usually taken from those bands, and is only rough.", "Coordinates of k are in the reciprocal axes of the conventional cell."], "structure": {"cell": {"a": 8.664, "b": 9.215, "c": 9.719, "alpha": 104.62, "beta": 100.4, "gamma": 107.32}, "sites": [["Zn", "1a", 0, 0, 0], ["C", "2i", 0.0634, 0.5152, 0.3496], ["C", "2i", 0.1191, 0.5802, 0.731], ["C", "2i", 0.1394, 0.6751, 0.3602], ["C", "2i", 0.1598, 0.4447, 0.4202], ["C", "2i", 0.2006, 0.3857, 0.0618], ["C", "2i", 0.2886, 0.8394, 0.0999], ["C", "2i", 0.3084, 0.7553, 0.437], ["C", "2i", 0.3265, 0.5346, 0.4957], ["C", "2i", 0.3356, 0.2342, 0.1098], ["C", "2i", 0.3586, 0.0894, 0.1196], ["C", "2i", 0.3685, 0.4785, 0.1093], ["C", "2i", 0.4603, 0.9085, 0.158], ["O", "2i", 0.0287, 0.9536, 0.7763], ["O", "2i", 0.1737, 0.7264, 0.7406], ["O", "2i", 0.2063, 0.5086, 0.7828], ["O", "2i", 0.2298, 0.2054, 0.7242], ["O", "2i", 0.2668, 0.1127, 0.45], ["N", "2i", 0.1809, 0.2334, 0.0629], ["N", "2i", 0.2257, 0.9532, 0.0762], ["N", "2i", 0.402, 0.6869, 0.503], ["N", "2i", 0.4524, 0.3805, 0.1394], ["N", "2i", 0.4979, 0.9328, 0.8307], ["H", "2i", 0.079, 0.8702, 0.7587], ["H", "2i", 0.0696, 0.7373, 0.3101], ["H", "2i", 0.1037, 0.0487, 0.7594], ["H", "2i", 0.1051, 0.3227, 0.4196], ["H", "2i", 0.0947, 0.4187, 0.0261], ["H", "2i", 0.1778, 0.0961, 0.3639], ["H", "2i", 0.2082, 0.3058, 0.7431], ["H", "2i", 0.2361, 0.1748, 0.6207], ["H", "2i", 0.2089, 0.7158, 0.0734], ["H", "2i", 0.3735, 0.1861, 0.4455], ["H", "2i", 0.3699, 0.8799, 0.4458], ["H", "2i", 0.402, 0.4822, 0.554], ["H", "2i", 0.3765, 0.8467, 0.795], ["H", "2i", 0.4359, 0.6023, 0.1236], ["H", "2i", 0.4167, 0.5872, 0.8302], ["H", "2i", 0.4447, 0.1392, 0.8083]], "relaxed_in": "r²SCAN+rVV10", "starting_structure": "a measured one from the Crystallography Open Database"}, "values": {"band_gap_eV": 3.51, "gap_type": "indirect", "valence_top_at": "zone-boundary point k = (0.5, 0, 0)", "conduction_bottom_at": "near k = (−0.1, 0.32, 0.35)", "least_direct_gap_eV": 3.54, "least_direct_gap_at": "near k = (−0.03, 0.15, 0.25)", "band_gap_with_spin_orbit_eV": 3.51}, "ground_state": {"method": "r²SCAN+rVV10", "program": "dft", "energy_above_hull_meV_per_atom": 154, "band_gap_eV": 2.72, "magnetic_order": "none"}, "notes_on_the_results": {"notes": ["Spin–orbit coupling doesn't change the gap in r²SCAN on this structure, and so is taken not to change HSE06's.", "The remaining notes are on the crystal's structure and ground state.", "Its volume ends 8% smaller than in the measured structure from which it began. The calculation leaves out thermal and zero-point expansion."]}, "run_times": {"this_property": ["HSE06 single point with band energies (77 atoms, 18 k-points, bands at 8 k-points): 64 s on 32 vCPUs (Intel Xeon).", "r²SCAN single point, 2 runs (77 atoms): 15 s (18 k-points) and 47 s (64 k-points) on 16 vCPUs (Intel Xeon).", "r²SCAN single point with band energies, 3 runs (77 atoms, 18 k-points): from 14 s (bands at 15 k-points) to 53 s (bands at 77 k-points) on 16 vCPUs (Intel Xeon), summing to 92 s.", "r²SCAN+SOC single point with band energies (77 atoms, 18 k-points, with a search for the band edges over many further k-points): 39 s on 16 vCPUs (Intel Xeon).", "Together these used 86 vCPU-minutes.", "Of these, the runs added for a study of the band edges with spin–orbit coupling (methods run: r²SCAN, r²SCAN+SOC) used 51 vCPU-minutes.", "A calculation may also rest on runs that weren't added for it."]}}